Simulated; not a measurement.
{"formula": "NbFe4Cu", "space_group": "F-43m", "property": "magnetocrystalline anisotropy and orbital moments", "method": {"name": "r²SCAN with spin–orbit coupling, by second variation with a local stand-in for r²SCAN's exchange–correlation kernel in the spins' response", "program": "dft", "known_error": "We haven't tested its orbital moments against measurements."}, "notes": ["Orbital moments are means over a site's atoms, within atomic spheres, in second variation, and positive where parallel to the atom's spin.", "The finest k-mesh has 512 points, with 54 empty bands and a smearing of 0.1 eV.", "The remaining notes are on the crystal's structure and ground state.", "r²SCAN puts the magnetic metals Cr, Fe and Co too low in energy beside many of their compounds, so one that has been made can seem unstable, most of all where that element is among its competing phases.", "r²SCAN can give a metal moments that are too large, or that the real one lacks, and can choose the wrong order."], "structure": {"cell": {"a": 6.726}, "sites": [["Nb", "4a", 0, 0, 0], ["Fe", "16e", 0.6249, 0.6249, 0.6249], ["Cu", "4c", 0.25, 0.25, 0.25]], "relaxed_in": "r²SCAN", "starting_structure": "a calculated one from the Alexandria database"}, "values": {"anisotropy_constant_MJ_per_m3": null, "spin_magnetisation_T": 1.15, "orbital_moments_μB": {"spins along a": {"Nb": -0.026, "Fe": 0.041, "Cu": -0.003}}}, "ground_state": {"method": "r²SCAN", "program": "dft", "energy_above_hull_meV_per_atom": 108, "magnetic_order": "ferrimagnetic"}, "notes_on_the_results": {"notes": ["Spin–orbit coupling is added to the collinear state by second variation. In r²SCAN the spin moments within atomic spheres are Nb −1.02, Fe 2.32 μB.", "The crystal and its order are cubic, so to second order in the coupling no direction is favoured. The fourth-order constant that is left isn't calculated. In a metal it is usually some hundredths of a MJ/m³, but can be much more where an atom has a large orbital moment."]}, "run_times": {"this_property": ["r²SCAN single point with force-theorem magnetic anisotropy (6 atoms, 8×8×8 k-mesh, spin-polarised): 92 s on 4 vCPUs (Intel Xeon)."]}}